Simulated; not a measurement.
{"formula": "Ni4AuIn", "space_group": "F-43m", "property": "magnetocrystalline anisotropy and orbital moments", "method": {"name": "r²SCAN with spin–orbit coupling, by second variation with a local stand-in for r²SCAN's exchange–correlation kernel in the spins' response", "program": "dft", "known_error": "We haven't tested its orbital moments against measurements."}, "notes": ["Orbital moments are means over a site's atoms, within atomic spheres, in second variation, and positive where parallel to the atom's spin.", "The finest k-mesh has 512 points, with 55 empty bands and a smearing of 0.1 eV."], "caution": "The crystal's structure or ground state is in some doubt; see the notes after the results.", "structure": {"cell": {"a": 6.797}, "sites": [["Ni", "16e", 0.6252, 0.6252, 0.6252], ["Au", "4a", 0, 0, 0], ["In", "4c", 0.25, 0.25, 0.25]], "relaxed_in": "r²SCAN", "starting_structure": "a calculated one from the Alexandria database"}, "values": {"anisotropy_constant_MJ_per_m3": null, "spin_magnetisation_T": 0.27, "orbital_moments_μB": {"spins along a": {"Ni": 0.038}}}, "ground_state": {"method": "r²SCAN", "program": "dft", "energy_above_hull_meV_per_atom": 112, "magnetic_order": "ferromagnetic"}, "notes_on_the_results": {"notes": ["Spin–orbit coupling is added to the collinear state by second variation. In r²SCAN the spin moments within atomic spheres are Ni 0.48 μB.", "The crystal and its order are cubic, so to second order in the coupling no direction is favoured. The fourth-order constant that is left isn't calculated. In a metal it is usually some hundredths of a MJ/m³, but can be much more where an atom has a large orbital moment.", "The remaining notes are on the crystal's structure and ground state.", "DFT often gives a metal weak moments that the real one lacks, so this one's may not be real."]}, "run_times": {"this_property": ["r²SCAN single point with force-theorem magnetic anisotropy (6 atoms, 8×8×8 k-mesh, spin-polarised): 47 s on 4 vCPUs (AMD EPYC)."]}}